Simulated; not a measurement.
{"formula": "HfNi5", "space_group": "F-43m", "property": "surface energy and work function", "of": {"face": "(1 1 0)", "terminations": ["2 Ni, with HfNi3 at 1.17 Å beneath it as cut", "HfNi3, with 2 Ni at 1.17 Å beneath it as cut"]}, "method": {"name": "r²SCAN on a slab", "program": "dft", "known_error": "In our r²SCAN tests on four faces of Fe and Ni, work functions were 0.25 to 1.0 eV too low, and Fe's mean surface energy matched measurement; other magnets' are untested."}, "notes": ["The slab was started in the crystal's magnetic order, and no other was tried at the face.", "The surface stress is rough: in our test on one face of a metal, it went from 0.8 to 1.9 N/m with the mesh and the thickness.", "The moments are sizes, for each element's outermost atoms, however deep those lie. Each is within a sphere whose radius is about 0.4 of its atom's shortest bond, so a change in that bond at the face changes the value by that alone.", "The cut breaks 42.0 Ni–Ni (2.32 to 2.74 Å) and 29.1 Hf–Ni (2.75 to 2.87 Å) bonds per nm², for the two new faces together.", "The slab's two sides differ, so its energy and stress are their means, and any pair of numbers is in the order of the terminations.", "The slab is bare and stoichiometric. A learned potential (PET-OMat) chose its cut and starting positions, from which r²SCAN relaxed it, with its middle held. A reconstruction may have been missed, and no other thickness was tried.", "The values leave out spin–orbit coupling.", "The remaining notes are on the crystal's structure and ground state.", "r²SCAN can give a metal moments that are too large, or that the real one lacks, and can choose the wrong order."], "caution": "The crystal's structure or ground state is in some doubt; see the notes after the results.", "structure": {"cell": {"a": 6.618}, "sites": [["Hf", "4a", 0, 0, 0], ["Ni", "4c", 0.25, 0.25, 0.25], ["Ni", "16e", 0.6237, 0.6237, 0.6237]], "relaxed_in": "r²SCAN", "starting_structure": "a calculated one from the Materials Project", "slab": {"atoms": 30, "thickness_A": 11.7, "surface_cell": {"a": 4.68, "b": 6.62, "gamma": 90.0}}}, "values": {"mean_surface_energy_J_per_m2": 2.43, "work_function_eV": [4.24, 4.2], "mean_tensile_surface_stress_averaged_over_directions_N_per_m": 2.2, "outer_atoms_move_out_from_slab_middle_A": [{"Ni": -0.07}, {"Hf": -0.24, "Ni": {"least": -0.37, "greatest": -0.06}}], "moment_within_spheres_of_topmost_atoms_μB": [{"Ni": 0.58}, {"Ni": 0.56}], "their_moment_within_spheres_in_the_crystal_μB": [{"Ni": 0.3}, {"Ni": {"least": 0.3, "greatest": 0.64}}]}, "ground_state": {"method": "r²SCAN", "program": "dft", "energy_above_hull_meV_per_atom": 19, "magnetic_order": "ferromagnetic"}, "notes_on_the_results": {"notes": ["Another cut of this face gives 2.45 J/m².", "The remaining notes are on the crystal's structure and ground state.", "Learned potentials relaxed some other structures of this formula and put them higher, and DFT didn't calculate them, so one may still be lower."]}, "run_times": {"this_property": ["The learned potential PET-OMat, first guess at the structure, which DFT may not use (6 atoms): 13 s on 4 vCPUs (AMD EPYC).", "The learned potential PET-OMat, screening and relaxations of candidate slabs, 3 runs (at most 96 atoms): from 43 s (1 face) to 2.8 min (7 faces) on 16 vCPUs (AMD EPYC), summing to 4.3 min.", "r²SCAN relaxation in a fixed cell, 5 runs (spin-polarised, cell with vacuum, 4 steps): from 47 s (18 atoms, 64 k-points) to 5.8 min (60 atoms, 24 k-points) on 16 vCPUs (AMD EPYC), summing to 13 min.", "r²SCAN single point, 7 runs (spin-polarised): from 46 s (18 atoms, 144 k-points, cell with vacuum) to 7.8 min (60 atoms, 54 k-points, cell with vacuum) on 16 vCPUs (AMD EPYC), summing to 20 min.", "r²SCAN single point, 3 runs (6 atoms, spin-polarised): from 2.7 min (2,448 k-points) to 6.4 min (3,024 k-points) on 4 vCPUs (AMD EPYC), summing to 13 min.", "Together these used 11 vCPU-hours.", "These runs were for 5 cuts of its faces together."]}}